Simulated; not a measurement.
{"formula": "KLi2AcI6", "space_group": "R3", "property": "relaxed structure and formation energy", "method": {"name": "r²SCAN+rVV10", "program": "our DFT code", "known_error": "On compounds with a large volume per atom in our tests, it missed measured formation enthalpies by 0.06 eV per atom and volumes by 1.7% on average."}, "notes": ["The values with spin–orbit coupling rest on a further run, with no atom moved. All the others leave it out. In our tests on six compounds, our DFT code and VASP differed by 0.01 eV per atom on average in the coupling's effect on the formation energy.", "The hull is built from a list of measured and predicted phases of these elements, in the same method. Most of those were relaxed by a learned potential and then loosely by DFT, which in a few left the potential's cell as it was.", "A label such as Li1 counts that element's sites, in the structure's order.", "The formation energy is relative to bcc K, bcc Li, fcc Ac and solid I₂.", "Our list of phases has no other structure of this formula, so none was compared.", "Actinium has no stable isotope, so this crystal is radioactive.", "The gap of a halide in r²SCAN+rVV10 is typically 25 to 35% too narrow, by our tests.", "With spin–orbit coupling a gap in r²SCAN+rVV10 is usually too narrow, so it needn't be nearer the real one than the gap without."], "values": {"formation_energy_eV_per_atom": -1.565, "energy_above_hull_meV_per_atom": 58, "cohesive_energy_eV_per_atom": 3.24, "band_gap_eV": 4.19, "gap_is_direct": false, "least_direct_gap_eV": 4.24, "density_g_per_cm3": 4.47, "volume_Å3_per_atom": 38.71, "magnetic_order": "none", "formation_energy_with_spin_orbit_eV_per_atom": -1.549, "band_gap_with_spin_orbit_eV": 3.84, "least_direct_gap_with_spin_orbit_eV": 3.93, "dimensions_of_bonding": 3, "is_polar": true, "nearest_neighbours_Å": {"Li–I": 2.95, "Ac–I": 3.27, "K–I": 3.39}, "neighbours": {"K": "6 I (3 at 3.39 and 3 at 3.56 Å) [KI₆ octahedron, angles 75 to 112°]", "Li1": "6 I (3 at 2.95 and 3 at 3.10 Å) [LiI₆ octahedron]", "Li2": "6 I (3 at 2.98 and 3 at 3.08 Å) [LiI₆ octahedron, angles 86 to 94°]", "Ac": "6 I (3 at 3.27 and 3 at 3.28 Å) [AcI₆ octahedron, angles 79 to 106°]", "I1": "2 Li at 2.98 and 3.10 Å, 1 Ac at 3.27 Å and 1 K at 3.56 Å", "I2": "2 Li at 2.95 and 3.08 Å, 1 Ac at 3.28 Å and 1 K at 3.39 Å"}, "lowest_mixture_of_other_formulas": [{"formula": "AcI3", "space_group": "P6_3/m", "share_of_atoms": 0.4, "formation_energy_eV_per_atom": -1.845, "structure_is_by_analogy": true}, {"formula": "LiI", "space_group": "Fm-3m", "share_of_atoms": 0.3, "formation_energy_eV_per_atom": -1.365, "structure_is_from": "the Materials Project"}, {"formula": "K2LiI3", "space_group": "Pnma", "share_of_atoms": 0.3, "formation_energy_eV_per_atom": -1.585, "structure_is_from": "Alexandria"}], "energy_above_that_mixture_meV_per_atom": 58}, "structure": {"cell": {"a": 7.987, "c": 21.018}, "sites": [["K", "3a", 0, 0, 0], ["Li", "3a", 0, 0, 0.2073], ["Li", "3a", 0, 0, 0.7108], ["Ac", "3a", 0, 0, 0.5148], ["I", "9b", -0.0002, 0.3772, 0.4539], ["I", "9b", 0.0729, 0.7389, 0.2868]], "relaxed_in": "r²SCAN+rVV10", "before_relaxation": {"source": "a calculated one from the Alexandria database", "space_group": "R3", "cell": {"a": 8.096, "c": 21.641}, "sites": [["K", "3a", 0, 0, 0], ["Li", "3a", 0, 0, 0.2057], ["Li", "3a", 0, 0, 0.7104], ["Ac", "3a", 0, 0, 0.5139], ["I", "9b", 0.0008, 0.3695, 0.4508], ["I", "9b", 0.0742, 0.7382, 0.2822]]}}, "notes_on_the_results": {"notes": ["DFT reaches this structure both by itself and after a learned potential has taken the relaxation's first steps. No distortion of lower symmetry was looked for, except any that an order of spins or orbitals brings, so the crystal may be unstable against one.", "Through its 6 I, Li1 shares edges with 3 Ac, and corners with 6 Li (Li–I–Li 142 to 151°). Through its 6 I, Li2 shares a face with 1 Ac, and corners with 6 Li (Li–I–Li 142 to 151°) and 3 Ac. Through its 6 I, Ac shares a face with 1 Li, edges with 3 Li, and corners with 3 Li. That count leaves out K.", "No moments survive from a start with parallel spins.", "The band gap is indirect, from Γ to a point near k = (0.4, −0.38, 0.18). The least direct gap lies at Γ. Here k is in the reciprocal axes of the conventional cell."]}, "run_times": {"relaxation_and_ground_state": ["The learned potential PET-MAD, first guess at the structure, which DFT may not use (10 atoms): 14 s on 4 vCPUs (AMD EPYC).", "Our DFT code, r²SCAN+rVV10 single point, 3 runs (10 atoms): from 1.8 min (16 k-points) to 2.5 min (3×3×3 k-mesh, spin-polarised) on 4 vCPUs (Intel Xeon), summing to 6.2 min.", "Our DFT code, r²SCAN+rVV10 relaxation, 2 runs (10 atoms): 4.7 min (16 k-points, 4 steps) and 8.3 min (3×3×3 k-mesh, 10 steps) on 4 vCPUs (Intel Xeon).", "Our DFT code, r²SCAN+rVV10 relaxation (10 atoms, 100 k-points, 2 steps): 38 s on 16 vCPUs (Intel Xeon).", "Our DFT code, r²SCAN+rVV10 single point with band energies (10 atoms, 3×3×3 k-mesh, bands at 53 k-points): 54 s on 16 vCPUs (Intel Xeon).", "Our DFT code, r²SCAN+rVV10 single point with band energies, 2 runs (10 atoms, 3×3×3 k-mesh): 2.6 min (bands at 25 k-points) and 2.7 min (bands at 21 k-points) on 4 vCPUs (Intel Xeon).", "Our DFT code, r²SCAN+rVV10+SOC single point with band energies, 2 runs (10 atoms, 16 k-points): 27 s (bands at 8 k-points) and 8.4 min (with a search for the band edges over many further k-points) on 16 vCPUs.", "Together these used 4.4 vCPU-hours."]}}